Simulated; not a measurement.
{"step": "TiCl3* → TiCl2* + Cl*", "face": "C49-TiSi₂(021)", "about": "Part of a network of reactions for the thermal atomic layer deposition of TiSi2 on itself. The slab was cut from the crystal at rev-vdW-DF2's lattice (a = 3.537, b = 13.585, c = 3.572 Å), and is 8.6 Å thick, with its lowest 56% of atoms held and Si outermost. In rev-vdW-DF2 it had the lowest surface energy, by only 0.1%, of 34 endings of 9 low-index faces that aren't polar, each in its smallest cell, at chemical potentials midway between those of the film's equilibria with its two neighbouring solids. In rev-vdW-DF2's tests of this slab with Cl, CO and an adatom, a finer k-mesh than the energies' moved an energy of adsorption by up to 0.010 eV (0.7%), a wider cell (where the site was the same) by 0.01 eV (0.8%), and more held layers by 0.04 eV (3.3%), where the percentages are of those energies' mean size. By rev-vdW-DF2's static energies this ending would take up more Si even at the film's Si-poor limit, so a lone fragment here binds to a face that would probably be partly covered. The solid TiSi2 of a cycle's reactions is the usual form, against which this one's static energy is -0.015 eV an atom in rev-vdW-DF2. The film is taken to be this form of the crystal, though it may grow in another, or be amorphous.", "method": "Plane-wave PAW DFT in our DFT code. rev-vdW-DF2 made the structures and vibrations, from starts that learned potentials proposed, and r²SCAN+rVV10, optB88-vdW and RPBE are single points on those structures. optB88-vdW is close kin to rev-vdW-DF2, so their agreement shows little, and RPBE has no dispersion, so it binds large fragments too weakly. A star marks what is adsorbed. Each fragment is alone in its cell on a clean face, where a film that grows is crowded and rough. Energies are electronic, with no zero-point energy unless they say so. The slab is Ti30Si60, with its lowest 50 atoms held, in a cell of 1.36 nm² by 25 Å, with a dipole correction. Its k-mesh is 2×2 shifted for structures and 3×3 for energies, which are extrapolated from a Gaussian smearing of 0.2 eV. Each energy had a search for lower electronic states. rev-vdW-DF2's also tested for a magnet, and the other methods have spin only where it found one. Wavenumbers are with the slab held still, so by the reduced mass the stretch of a bond to one of its atoms is too low, by up to about half where that atom is much the lighter. Reactants and products are each at their lowest found, and apart, from runs that aren't among those timed here. Atoms count as bonded within 1.22 times the sum of their covalent radii plus 0.1 Å, and hollows of different stacking aren't told apart.", "search": "The learned potential PET-MAD began 18 scans and 40 guesses with the bonds half made, and refined the lowest, which it also tried at 24 other places. Another learned potential climbed from 32 copies of the lowest tops. DFT tried 2 of the lowest paths, and a lower one may exist. Moves between sites and conformers are taken to be faster than the step. One calculator jumped between all these structures, which is the likely cause of any warning on its trajectory's energy.", "known_errors": ["Against 15 barriers of small molecules on Ru, Rh, Ir and NiAl, derived from measurements (three are those of functionals that match molecular beams, one of them RPBE), the mean absolute error was 0.41 eV (46% of the mean size) in rev-vdW-DF2, 0.50 (55%) in r²SCAN+rVV10, 0.35 (39%) in optB88-vdW and 0.16 (18%) in RPBE. On average rev-vdW-DF2 put the 7 from the gas 0.56 eV (77%) too low, the 5 splittings on the surface 0.29 eV (31%) too low and the 3 recombinations 0.28 eV (22%) too high. In rev-vdW-DF2, 29 differences between them of over 0.2 eV (0.87 on average) were 58% off, and 86% had the right sign. So rev-vdW-DF2 missed our pass mark (0.2 eV and 25%, with differences under 50% off and 85% right in sign). RPBE met it. Trends between faces are barely tested. No measured case had a halogen, a precursor or a large ligand, or was on Mo or a silicide.", "In all 26 whole reactions that were checked against tabulated enthalpies (of metal halides, carbonyls and RuO₄), all four methods put the way from the gaseous precursor to the film too far uphill, by a mean 1.6 to 1.9 eV a molecule (47% to 57% of the mean size). Their spread doesn't show this error, and how it's shared among the steps is unknown.", "A random 162 steps were searched again on PET-MAD alone, about three times as hard and from another seed. In rev-vdW-DF2 its top was over 0.1 eV lower (about 14% of a typical barrier) in 24, and that much higher in 11. Only 10 of the lower ones were converged saddles that lead to the products, and those were at most 0.5 eV lower.", "As a test of the program alone, VASP made r²SCAN+rVV10 single points on the same structures for 1099 steps of smaller fragments without spin. Its barriers differed from our DFT code's by a mean 0.004 eV (0.6% of their mean size), and by at most 0.03."], "outcome": "The top is a saddle that was converged on DFT's forces, with a negative curvature along its mode. DFT relaxations from its two sides gave the structures before and after it. Those could stop at 0.05 eV/Å, so either may be a shelf and no true minimum.", "top_above_the_reactants_eV": {"rev-vdW-DF2": 0.45, "r²SCAN+rVV10": 0.53, "optB88-vdW": 0.43, "RPBE": 0.09, "range": "0.44 eV, 117% of their mean size (0.10 eV without RPBE)"}, "reaction_energy_eV": {"rev-vdW-DF2": -0.18, "r²SCAN+rVV10": -0.18, "optB88-vdW": -0.02, "RPBE": -0.4, "range": "0.38 eV, 195% of their mean size (0.16 eV without RPBE)", "signs": "too near zero to tell"}, "rates": {"about": "By transition-state theory, at kT/h over the highest in free energy of the top and the two sides, with no tunnelling, diffusion or count of equivalent paths. Where two fragments meet, a constant is per site, and is to be multiplied by both coverages. The adsorbate's atoms vibrate harmonically on a rigid slab, with imaginary modes and those under 50 cm⁻¹ raised to that, which understates the entropy of what is loosely bound.", "°C": [200, 300, 400], "forward": {"rev-vdW-DF2_zero_point_change_to_the_top_eV": -0.01, "rev-vdW-DF2_prefactor_over_the_top_at_300_°C_per_s": "7.4e+12", "log10_rate_constant_per_s": {"rev-vdW-DF2": [8.2, 9.0, 9.6], "r²SCAN+rVV10": [7.3, 8.3, 9.0], "optB88-vdW": [8.4, 9.2, 9.7], "RPBE": [12.0, 12.2, 12.3], "range": [4.7, 3.9, 3.3], "range_without_RPBE": [1.1, 0.9, 0.7]}}, "backward": {"rev-vdW-DF2_zero_point_change_to_the_top_eV": 0.0, "rev-vdW-DF2_prefactor_over_the_top_at_300_°C_per_s": "3.8e+12", "log10_rate_constant_per_s": {"rev-vdW-DF2": [5.9, 7.1, 7.9], "r²SCAN+rVV10": [5.0, 6.3, 7.3], "optB88-vdW": [7.8, 8.6, 9.2], "RPBE": [7.4, 8.3, 9.0], "range": [2.8, 2.3, 1.9], "range_without_RPBE": [2.8, 2.3, 1.9]}}}, "in_rev-vdW-DF2": {"apart": {"TiCl3*": "Ti to 2 Si and 2 Ti; Cl to 2 Ti (×2)", "TiCl2*": "Ti to 3 Si and 2 Ti; Cl to 1 Ti", "Cl*": "Cl to 1 Si and 1 Ti"}, "along_the_path": {"before": {"eV_against_the_top_on_the_structures_mesh": -0.15, "parting_Ti1–Cl3_Å": 2.56, "bonded": "Ti to 2 Si and 1 Ti; Cl to 2 Ti"}, "top": {"eV_against_the_top_on_the_structures_mesh": 0.0, "parting_Ti1–Cl3_Å": 3.35, "bonded": "Ti to 2 Si and 1 Ti; Cl to 2 Ti"}, "after": {"eV_against_the_top_on_the_structures_mesh": -0.06, "parting_Ti1–Cl3_Å": 3.91, "bonded": "Ti to 3 Si and 1 Ti; Cl to 2 Ti"}}, "at_the_top": {"bonds_to_the_slab_Å": {"Ti1–Si(s)": [2.51, 2.52], "Ti1–Ti(s)": [3.23], "Cl3–Ti(s)": [2.48, 2.51]}, "own_bonds_Å": {"Ti1–Cl2": 2.21, "Ti1–Cl4": 2.21}, "bader_charge_e": -0.21, "bader_charges_e": {"Ti1": 1.53, "Cl2": -0.56, "Cl3": -0.65, "Cl4": -0.54}, "work_function_eV": {"clean": 4.95, "with_it": 5.38}, "d_band_centre_of_the_bonded_atoms_when_clean_eV": 1.01, "largest_move_of_a_slab_atom_Å": 1.33, "wavenumbers_cm-1": "33i 48 52 74 100 145 165 174 215 232 409 442", "structure_Å": "Ti1 0.00 0.00 1.80; Cl2 1.71 0.98 2.80; Cl3 -3.15 -0.55 0.83; Cl4 -1.05 -1.18 3.34; Ti(s) 0.37 0.68 -1.34; Si(s) -1.35 1.65 0.45; Si(s) 0.62 -1.72 0.08; Ti(s) -4.50 0.47 -0.98; Ti(s) -1.90 -1.77 -0.97"}}, "doubts": ["Some of these results are doubtful; see the notes after them."], "notes_on_the_results": {"doubts": ["TiCl3* moves an atom of the slab by 1.33 Å, so it doesn't simply lie on the face as that was cut.", "The top moves an atom of the slab by 1.33 Å, so it doesn't simply lie on the face as that was cut."]}, "run_times": ["a search for a fragment's poses with the learned potential PET-MAD (94 atoms): 354 s on 16 vCPUs (AMD EPYC).", "a search for a step's saddles with the learned potential PET-MAD (94 atoms): 905 s on 16 vCPUs (Intel Xeon).", "rev-vdW-DF2 search for a saddle and its ends in our DFT code, with the learned potential PET-MAD choosing the steps (94 atoms): 459 s on 16 vCPUs (AMD EPYC).", "rev-vdW-DF2 relaxation of a slab in our DFT code (90 atoms): 52 s on 16 vCPUs (Intel Xeon).", "rev-vdW-DF2 single point on a slab in our DFT code, with a search for lower electronic states, 3 runs (90 to 94 atoms): 31 to 622 s each on 16 vCPUs (AMD EPYC, Intel Xeon).", "r²SCAN+rVV10 single point on a slab in our DFT code, with a search for lower electronic states, 2 runs (90 to 94 atoms): 119 to 327 s each on 16 vCPUs (AMD EPYC, Intel Xeon).", "optB88-vdW single point on a slab in our DFT code, with a search for lower electronic states, 2 runs (90 to 94 atoms): 33 to 51 s each on 16 vCPUs (AMD EPYC).", "RPBE single point on a slab in our DFT code, with a search for lower electronic states, 2 runs (90 to 94 atoms): 44 to 50 s each on 16 vCPUs (AMD EPYC, Intel Xeon).", "searches for saddles and their ends with a learned potential, and not DFT (94 atoms): 28 s on one shared H100.", "rev-vdW-DF2 force constants of an adsorbate by finite differences in our DFT code (94 atoms): 443 s on 16 vCPUs (AMD EPYC)."]}